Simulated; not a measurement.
{"formula": "Zn2SeS", "space_group": "R3m", "property": "core-level binding energy in X-ray photoemission", "of": {"line": "Zn 2p3/2"}, "method": {"name": "HSE06 without the valence electrons' spin–orbit coupling, with a core electron taken out of one atom in a supercell of 48 atoms, and the valence electrons relaxed (ΔSCF)", "program": "dft", "known_error": "In our tests without moments, this calculation in HSE06 put 15 measured lines of elements past Ti too low by 0.4 to 2.8 eV, so only differences between one element's crystals should be set against measurements."}, "notes": ["The hole leaves the supercell charged. The DFT code adds 0.35 eV for its periodic images, with the electrons' permittivity of 5.9 that it gives in r²SCAN.", "Counted from the valence band's top, an energy tells as much of that top as of the atom's charge, and a spectrum that is counted from the Fermi level would lie higher.", "The sites of Zn are numbered as the structure lists them, and a value without a site is the mean over its atoms.", "The energies are the calculation's own, with no measured line to set their scale. In the supercell, the DFT code's search for a lower state of the electrons was off. Satellites, vibrations and surfaces are left out.", "The remaining notes are on the crystal's structure and ground state.", "The gap in r²SCAN is typically 20 to 30% too narrow, by our tests."], "values": {"binding_energy_from_the_valence_band_top_eV": 1018.27, "binding_energy_from_the_valence_band_top_by_site_eV": {"Zn1": 1018.16, "Zn2": 1018.38}, "counted_from": "the valence band's top"}, "structure": {"cell": {"a": 3.908, "c": 19.163}, "sites": [["Zn", "3a", 0, 0, 0], ["Zn", "3a", 0, 0, 0.4926], ["Se", "3a", 0, 0, 0.6207], ["S", "3a", 0, 0, 0.1216]], "relaxed_in": "r²SCAN", "starting_structure": "a calculated one from the Materials Project"}, "ground_state": {"method": "r²SCAN", "program": "dft", "energy_above_hull_meV_per_atom": 13, "magnetic_order": "none"}, "notes_on_the_results": {"notes": ["The same calculation in plain r²SCAN gives a mean of 1023.93 eV. Part of that difference is the core's own, and alike in all of the element's crystals."]}, "run_times": {"this_property": ["HSE06 single point (4 atoms, 96 k-points): 16 s on 16 vCPUs (AMD EPYC).", "r²SCAN DFPT permittivity and Born charges with their ground state (4 atoms, 256 k-points, further k-points of its own for the field's response): 33 s on 4 vCPUs (AMD EPYC).", "pydefect, image-charge correction: 2 s on 4 vCPUs (AMD EPYC).", "HSE06 ΔSCF core-level binding energy from a ground state and a spin-polarised core-hole run, 2 runs (48 atoms, 8 k-points): 29 to 34 min each on 32 vCPUs (AMD EPYC).", "r²SCAN single point (4 atoms, 96 k-points): 7 s on 4 vCPUs (AMD EPYC).", "r²SCAN ΔSCF core-level binding energy from a ground state and a spin-polarised core-hole run, 2 runs (48 atoms, 8 k-points): 1.8 min each on 16 vCPUs (AMD EPYC).", "Together these used 35 vCPU-hours."]}}